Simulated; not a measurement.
{"formula": "LaOI", "space_group": "P4/nmm", "property": "quasiparticle band gap", "method": {"name": "G₀W₀ from r²SCAN with the DFT code's correction for the incomplete basis and the self-energy's off-diagonal terms, without phonons or spin–orbit coupling, but for the values that name the coupling", "program": "The DFT code, with the basis correction and the off-diagonal terms from", "known_error": "In our tests on 3 compounds of La or Th, G₀W₀ from r²SCAN with the basis correction and the off-diagonal terms missed 3 measured band gaps by 0.4 eV on average (by 7% in the median) and by 0.6 at worst, and was always too wide. Spin–orbit coupling was included in those tests."}, "notes": ["For the gap with spin–orbit coupling, each band edge is moved as the coupling moves it in r²SCAN.", "G₀W₀'s conduction bottom may be another state than r²SCAN's. So any part of the coupling's effect that comes from lowering that bottom, and not from raising the valence top, may not apply.", "Excitons absorb light below this gap: by some tens of meV in a covalent semiconductor, by up to several tenths of an eV in an oxide, and by 1 to 4 eV where molecular ions or separate groups, such as NO₂⁻ or VO₄³⁻, hold them.", "Coordinates of k are in the reciprocal axes of the conventional cell."], "values": {"band_gap_eV": 5.56, "gap_type": "direct, or nearly so", "valence_top_at": "Γ", "conduction_bottom_at": "Γ", "least_direct_gap_eV": 5.56, "numerical_error_eV": 0.26, "quasiparticle_weight_at_valence_top": 0.8, "quasiparticle_weight_at_conduction_bottom": null, "gap_between_the_same_states_in_r²SCAN_eV": null, "gap_between_the_same_states_with_bare_exchange_eV": null, "band_gap_with_spin_orbit_eV": 5.24, "gap_type_with_spin_orbit": "direct", "least_direct_gap_with_spin_orbit_eV": 5.24}, "measured": ["Measured: band gap 4.82 eV (powder, diffuse reflectance).", "Measured: optical gap 4.82 eV (powder, diffuse reflectance edge)."], "structure": {"origin_choice": 2, "cell": {"a": 4.153, "c": 9.135}, "sites": [["La", "2c", 0.25, 0.25, 0.1297], ["O", "2a", 0.75, 0.25, 0], ["I", "2c", 0.25, 0.25, 0.666]], "relaxed_in": "r²SCAN+rVV10", "starting_structure": "a measured one from the Crystallography Open Database"}, "ground_state": {"method": "r²SCAN+rVV10", "program": "dft", "energy_above_hull_meV_per_atom": 0, "band_gap_eV": 3.73, "band_gap_with_spin_orbit_eV": 3.42, "magnetic_order": "none"}, "notes_on_the_results": {"notes": ["G₀W₀ starts from r²SCAN without rVV10, whose gap on this structure is 3.75 eV.", "Other k-points, in another valley or along a flat band, lie so near an edge in energy that whether the gap is direct is too close to tell. Taken at face value, the valence band is 0.05 eV lower at a point near k = (0.2, 0, 0) than at Γ, and the conduction band is 0.10 eV higher at a point near k = (0.4, 0.4, 0) than at Γ.", "On 36 k-points, with the screening and the empty bands cut off at 100 eV, G₀W₀'s gap is an unconverged 6.04 eV between the two states that form the edges with the basis correction, but before the bands mix. Extrapolating the mesh, from 16 and 36 points, changes that by −0.02 eV. The DFT code's own correction for the incomplete basis, taken from two further runs on that finer mesh, one without it and one with it and with the program's own choice of bands and screening cutoff, changes it by −0.01 eV. The self-energy's off-diagonal terms, which let the bands mix, are from one more run on that mesh, with more bands, and change the gap by −0.45 eV. The numerical error is about ±0.26 eV, mostly from the basis. The basis's share of that error isn't measured for this crystal, but is taken as 40% of the correction, and at least 0.25 eV. That of the mixing is taken as 1% of the gap.", "r²SCAN can mix the empty f levels of La with the d levels, which the off-diagonal terms can undo.", "The off-diagonal terms bring another state to the conduction bottom, so its weight Z and the gaps between the same states aren't given.", "The compact f levels of La converge very slowly with the basis in GW, so where they form a band edge, the gap rests on the DFT code's correction for that basis, and may be off by a few tenths of an eV.", "The quasiparticle equation is linearised, but for the off-diagonal terms' effect, which is the difference between its roots with and without them. The weights Z are from the runs without the basis correction.", "The DFT code gives the quasiparticle levels and their correction for the basis, and our own scripts extrapolate them in k-points and interpolate them onto a denser mesh of k-points."]}, "run_times": {"this_property": ["G₀W₀@r²SCAN quasiparticle energies with their ground state, 2 runs (6 atoms, 392 bands, 100 eV screening cutoff): 18 s (16 k-points) and 39 s (36 k-points) on 4 vCPUs.", "r²SCAN+rVV10 single point with band energies (6 atoms, 64 k-points, bands at 10 k-points): 6 s on 4 vCPUs (AMD EPYC).", "G₀W₀@r²SCAN quasiparticle energies without the basis correction, with their ground state (6 atoms, 36 k-points, 392 bands, 100 eV screening cutoff): 46 s on 4 vCPUs (Intel Xeon).", "G₀W₀@r²SCAN quasiparticle energies with the basis correction, with their ground state (6 atoms, 36 k-points, 282 bands, 100 eV screening cutoff): 39 s on 4 vCPUs (Intel Xeon).", "G₀W₀@r²SCAN quasiparticle energies with the basis correction and off-diagonal terms, with their ground state (6 atoms, 36 k-points, 317 bands, 100 eV screening cutoff): 1.7 min on 4 vCPUs (Intel Xeon).", "r²SCAN single point, 2 runs (6 atoms): 5 s (64 k-points) and 7 s (256 k-points) on 4 vCPUs (AMD EPYC).", "r²SCAN single point with band energies, 2 runs (6 atoms, 64 k-points): 4 s (bands at 3 k-points) and 8 s (bands at 55 k-points) on 4 vCPUs (AMD EPYC).", "r²SCAN+SOC single point with band energies (6 atoms, 64 k-points, with a search for the band edges over many further k-points): 8 s on 16 vCPUs (AMD EPYC).", "Together these used 20 vCPU-minutes."]}}